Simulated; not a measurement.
{"material": "amorphous SiO₂/largely crystalline HfO₂ with an oxide layer of 75% Ge and 25% Pm", "family": "dipole layers between amorphous silica and largely crystalline hafnia", "design": {"dopant": "Ge", "codopant": "Pm", "share": 25}, "added_cations_1e14_per_cm2": {"Ge": 5.44, "Pm": 1.81}, "method": "Learned potentials made this structure. NEP89 quenched the two films, and PET-MAD relaxed them, and then, with every mass set to 25 u, melted the middle of the stack at 5000 K, held it at 3200 K for 4.5 ps, cooled it to 1400 K in 9 ps and then to 100 K, and relaxed it. r²SCAN in our DFT code at 500 eV (PAW, Γ point, dipole correction) then relaxed it for up to 12 steps, towards 0.12 eV/Å. Atoms tagged 0 stayed where the potentials put them, and those tagged 2 moved as one body. The undoped stacks' and crystalline oxides' values were calculated beforehand in our DFT code, with the same PAW files. A threshold shift is the vacuum step of a blank, which is the same stack with a layer of HfO₂, less this stack's. The learned potential is poor for open 4f shells, so it melted La in place of Pm, and only the DFT relaxation tells the two apart. There Pm is trivalent, with its 4f electrons held in the core, so their levels are left out of the gap.", "check_against_measurements": "This method missed its check: for six elements, differences between mean shifts were 0.32 V off, where 0.25 was allowed and predicting no change gives 0.44. That supports a large change's direction, and not its size. The other quantities are unchecked. No measured shift was compared for Ge. No measured shift was compared for Pm.", "limits": "There is no silicon channel, gate metal or fixed charge, and the layer was put at the interface by hand. The potentials have no explicit long-range electrostatics. PET-MAD's energies favour large dipoles more than r²SCAN's do, so it probably exaggerates differences between layers. The slab's free faces can set its gap. The melt's height is fixed by an assumed volume for each oxide, which the added thickness mostly repeats.", "note": "This is one small glass. Its step scatters from glass to glass by 0.6 to 1.2 V, depending on the layer, so only the mean of many is a prediction. A state's shares are as our DFT code divides it among the atoms, and another division would give other shares.", "caution": "Some of these results are doubtful; see the notes after them.", "zero_of_the_shifts": "The blank only adds HfO₂ to HfO₂, which should shift nothing, yet its vacuum step lies 0.26 ± 0.05 V from that of the stack with no layer, for an unknown cause. So the zero of these shifts is unsure by about that much, and those from the blank were mostly more negative than the measured ones. This layer's mean shift is negative from the blank and positive from the stack with no layer, so the calculation doesn't show which way it moves a threshold.", "threshold_shift_of_all_cells_V": {"mean": -0.128, "standard_error": 0.075, "cells": 126, "mean_from_the_stack_with_no_layer": 0.147}, "r2SCAN": {"vacuum_step_hafnia_less_silica_eV": -0.758, "slab_gap_eV": 4.159, "highest_filled_state_shares": {"Si": 0.0, "O": 0.95, "Hf": 0.05, "Pm": 0.0, "Ge": 0.0}, "lowest_empty_state_shares": {"Si": 0.04, "O": 0.63, "Hf": 0.05, "Pm": 0.03, "Ge": 0.25}, "threshold_shift_V": -0.637, "largest_force_left_eV_per_angstrom": 0.106, "dopants": {"Ge": {"effective_coordination_number": 3.97, "oxygen_bond_angstrom": 1.757, "share_of_its_oxygens_on_Si": 0.2, "share_of_its_oxygens_on_Hf": 0.5}, "Pm": {"effective_coordination_number": 4.81, "oxygen_bond_angstrom": 2.319, "share_of_its_oxygens_on_Si": 0.0, "share_of_its_oxygens_on_Hf": 0.7}}, "Si_O_Si_bridges": 46, "oxygens_on_one_Si": 4, "O_O_bonds": 0}, "structure_from_the_learned_potentials": {"cell_angstrom": [10.5, 10.5, 29.0], "elements": "Si O O Si O O O O O O O O O O Si O O O O Si O Si O Si O O O Si O O Si O Si Si O O O O O Si O O Si Si Si Si Si O O O O O O Si Si O O O Si Si Si Si O O O O O O Si Si O O O O Hf O O Hf Hf O O Hf O O O O O Hf Hf O O Hf Hf O O Hf O O O O O Hf O O O Hf Hf Hf O O Hf O O O Hf O O O O O O O O Hf O Hf Hf Hf Hf O O O O O O O O Hf Hf Hf Hf O O O Pm Ge Ge O O Ge O Ge O Ge O O O O Ge O Pm O O O O O O", "tags": "10011111001101001000000010101101100110010001010000011001001111001111100122122122222111111222112121112121222112121222112211221121211122121222111111111111111111111111111", "positions_angstrom": [[5.541, 5.313, 9.892], [6.033, 1.217, 6.234], [3.886, 8.082, 8.55], [3.272, 4.127, 11.854], [1.04, 1.422, 11.877], [1.742, 4.256, 11.33], [10.252, 0.299, 9.808], [6.944, 4.588, 10.314], [4.447, 2.524, 7.96], [1.002, 2.716, 5.197], [3.405, 2.519, 12.27], [7.605, 2.164, 11.066], [8.086, 0.843, 7.92], [1.658, 8.159, 9.771], [3.244, 1.565, 8.49], [6.092, 9.52, 7.766], [0.111, 5.284, 9.56], [9.304, 9.105, 7.968], [6.905, 5.936, 5.962], [1.547, 9.244, 5.801], [5.449, 5.414, 8.213], [9.769, 4.477, 8.43], [0.288, 3.91, 7.329], [2.596, 6.413, 5.924], [6.68, 0.331, 12.567], [10.462, 9.365, 5.522], [7.871, 10.137, 10.214], [6.982, 0.121, 6.936], [1.872, 0.19, 14.747], [4.305, 4.516, 10.645], [2.14, 1.703, 5.812], [9.412, 4.074, 11.5], [4.98, 8.097, 11.378], [4.805, 9.402, 8.737], [7.857, 9.764, 5.868], [8.906, 3.301, 9.108], [3.363, 7.929, 11.711], [8.753, 5.523, 7.739], [1.642, 5.239, 5.326], [2.588, 1.438, 11.365], [5.622, 3.816, 6.061], [9.032, 7.354, 5.905], [8.516, 5.862, 6.175], [7.801, 0.631, 11.51], [4.952, 2.414, 6.41], [0.066, 0.192, 11.425], [9.152, 8.893, 6.333], [4.192, 6.049, 5.904], [2.104, 0.169, 5.26], [2.278, 7.878, 5.219], [9.487, 4.816, 5.314], [2.719, 2.064, 9.892], [2.937, 10.366, 11.141], [5.515, 5.344, 6.577], [2.284, 7.912, 8.301], [5.242, 9.302, 10.298], [2.138, 6.531, 7.479], [2.01, 1.713, 7.448], [8.909, 10.35, 8.955], [2.187, 8.885, 11.134], [0.282, 4.94, 11.128], [8.18, 3.563, 10.536], [3.814, 0.082, 8.328], [1.738, 9.137, 7.404], [8.127, 1.633, 15.35], [9.231, 0.446, 12.295], [5.556, 6.759, 10.662], [4.514, 0.245, 13.818], [5.895, 9.908, 13.622], [0.465, 4.179, 5.739], [3.65, 2.209, 5.462], [6.774, 9.684, 14.986], [7.242, 10.042, 23.737], [1.994, 3.03, 23.754], [7.213, 8.068, 19.676], [1.994, 10.035, 23.742], [4.437, 6.527, 23.803], [2.355, 8.199, 19.618], [5.866, 3.031, 22.263], [9.681, 3.034, 23.8], [7.241, 3.038, 23.73], [0.621, 10.036, 22.27], [9.683, 6.538, 23.794], [0.343, 4.896, 18.474], [9.159, 1.066, 19.127], [8.429, 3.302, 20.119], [3.006, 3.39, 18.899], [4.224, 3.264, 17.229], [6.901, 4.676, 19.602], [1.993, 6.538, 23.753], [4.437, 3.025, 23.798], [0.623, 3.037, 22.279], [1.968, 4.878, 19.72], [9.417, 6.642, 16.632], [10.006, 4.785, 21.985], [4.877, 9.938, 18.166], [2.03, 8.283, 21.79], [0.92, 9.954, 20.162], [3.5, 9.939, 19.712], [7.687, 3.162, 17.936], [7.278, 8.285, 21.785], [9.998, 6.792, 18.493], [10.004, 8.287, 21.979], [0.782, 6.714, 20.182], [2.033, 4.788, 21.797], [8.536, 8.286, 23.367], [3.286, 1.278, 23.376], [7.233, 1.501, 19.574], [6.026, 6.493, 20.221], [7.28, 4.793, 21.781], [2.518, 1.322, 19.54], [4.436, 10.028, 23.801], [8.253, 6.174, 19.194], [9.683, 10.036, 23.793], [8.533, 1.286, 23.364], [7.276, 1.286, 21.779], [3.087, 2.41, 15.709], [6.323, 10.061, 20.008], [10.005, 1.289, 21.98], [4.75, 1.279, 21.979], [3.506, 5.036, 16.281], [3.614, 8.21, 17.799], [4.755, 4.782, 21.988], [3.285, 8.277, 23.376], [5.9, 2.953, 20.14], [4.984, 6.664, 17.085], [8.533, 4.785, 23.368], [10.325, 10.123, 18.427], [5.867, 10.031, 22.268], [0.9, 2.874, 20.134], [5.723, 2.816, 15.994], [3.209, 6.361, 19.448], [2.03, 1.29, 21.791], [4.753, 8.279, 21.985], [3.969, 7.244, 15.253], [7.243, 6.537, 23.746], [6.568, 6.538, 15.877], [0.624, 6.536, 22.276], [5.872, 6.532, 22.273], [3.288, 4.779, 23.381], [9.883, 3.056, 18.748], [4.034, 10.185, 16.331], [9.046, 8.608, 19.081], [10.204, 2.656, 16.88], [2.13, 8.674, 15.948], [8.192, 6.078, 15.54], [7.775, 0.075, 16.154], [0.304, 6.243, 12.084], [6.809, 0.416, 17.609], [3.48, 0.827, 15.116], [1.516, 6.626, 14.61], [3.123, 5.786, 14.718], [1.448, 0.788, 18.0], [0.098, 5.835, 13.787], [8.194, 4.321, 15.331], [0.483, 4.195, 14.105], [4.325, 1.432, 18.355], [9.389, 10.018, 16.523], [7.412, 3.038, 16.192], [0.968, 8.292, 18.019], [0.238, 2.101, 14.915], [0.775, 9.283, 11.857], [9.013, 6.546, 14.043], [6.11, 8.185, 18.012], [5.469, 4.89, 18.012], [5.654, 8.501, 12.806], [3.558, 5.01, 13.21]]}, "structure_after_r2SCAN": {"cell_angstrom": [10.5, 10.5, 29.0], "elements": "Si O O Si O O O O O O O O O O Si O O O O Si O Si O Si O O O Si O O Si O Si Si O O O O O Si O O Si Si Si Si Si O O O O O O Si Si O O O Si Si Si Si O O O O O O Si Si O O O O Hf O O Hf Hf O O Hf O O O O O Hf Hf O O Hf Hf O O Hf O O O O O Hf O O O Hf Hf Hf O O Hf O O O Hf O O O O O O O O Hf O Hf Hf Hf Hf O O O O O O O O Hf Hf Hf Hf O O O Pm Ge Ge O O Ge O Ge O Ge O O O O Ge O Pm O O O O O O", "tags": "10011111001101001000000010101101100110010001010000011001001111001111100122122122222111111222112121112121222112121222112211221121211122121222111111111111111111111111111", "positions_angstrom": [[5.489, 5.238, 9.873], [6.033, 1.217, 6.234], [3.886, 8.082, 8.55], [3.189, 4.027, 11.793], [1.016, 1.337, 11.912], [1.656, 4.107, 11.274], [10.225, 0.311, 9.808], [6.868, 4.482, 10.297], [4.447, 2.524, 7.96], [1.002, 2.716, 5.197], [3.394, 2.432, 12.219], [7.552, 2.063, 11.003], [8.086, 0.843, 7.92], [1.593, 8.097, 9.737], [3.244, 1.565, 8.49], [6.092, 9.52, 7.766], [0.072, 5.264, 9.588], [9.304, 9.105, 7.968], [6.905, 5.936, 5.962], [1.547, 9.244, 5.801], [5.449, 5.414, 8.213], [9.769, 4.477, 8.43], [0.288, 3.91, 7.329], [2.596, 6.413, 5.924], [6.627, 0.19, 12.529], [10.462, 9.365, 5.522], [7.867, 10.059, 10.196], [6.982, 0.121, 6.936], [1.684, -0.222, 14.531], [4.224, 4.461, 10.599], [2.14, 1.703, 5.812], [9.344, 3.962, 11.47], [4.904, 8.006, 11.304], [4.805, 9.402, 8.737], [7.857, 9.764, 5.868], [8.876, 3.289, 9.063], [3.291, 7.853, 11.642], [8.753, 5.523, 7.739], [1.642, 5.239, 5.326], [2.548, 1.36, 11.345], [5.622, 3.816, 6.061], [9.032, 7.354, 5.905], [8.516, 5.862, 6.175], [7.756, 0.544, 11.499], [4.952, 2.414, 6.41], [0.023, 0.137, 11.42], [9.152, 8.893, 6.333], [4.192, 6.049, 5.904], [2.104, 0.169, 5.26], [2.278, 7.878, 5.219], [9.487, 4.816, 5.314], [2.658, 2.01, 9.88], [2.865, 10.29, 11.078], [5.515, 5.344, 6.577], [2.284, 7.912, 8.301], [5.22, 9.265, 10.296], [2.138, 6.531, 7.479], [2.01, 1.713, 7.448], [8.897, 10.338, 8.954], [2.113, 8.82, 11.1], [0.214, 4.833, 11.138], [8.122, 3.475, 10.493], [3.814, 0.082, 8.328], [1.738, 9.137, 7.404], [8.01, 1.252, 15.274], [9.191, 0.398, 12.293], [5.502, 6.688, 10.599], [4.399, 0.087, 13.647], [5.779, 9.739, 13.514], [0.465, 4.179, 5.739], [3.65, 2.209, 5.462], [6.564, 9.384, 14.875], [6.92, 9.468, 23.5], [1.672, 2.457, 23.518], [6.933, 7.5, 19.464], [1.673, 9.461, 23.506], [4.116, 5.954, 23.567], [2.038, 7.702, 19.398], [5.545, 2.457, 22.026], [9.36, 2.461, 23.564], [6.92, 2.464, 23.494], [0.3, 9.462, 22.034], [9.362, 5.964, 23.558], [0.077, 4.37, 18.208], [8.888, 0.552, 18.849], [8.107, 2.685, 19.887], [2.665, 2.838, 18.671], [3.937, 2.794, 17.07], [6.632, 4.132, 19.349], [1.672, 5.964, 23.516], [4.116, 2.452, 23.562], [0.302, 2.463, 22.043], [1.669, 4.346, 19.476], [8.969, 5.924, 16.486], [9.685, 4.212, 21.748], [4.607, 9.472, 18.031], [1.708, 7.709, 21.554], [0.613, 9.415, 19.927], [3.228, 9.44, 19.613], [7.593, 3.021, 17.578], [6.957, 7.711, 21.549], [9.697, 6.247, 18.259], [9.683, 7.713, 21.742], [0.496, 6.153, 19.953], [1.712, 4.214, 21.561], [8.215, 7.712, 23.131], [2.964, 0.704, 23.139], [6.994, 0.93, 19.446], [5.701, 5.938, 19.968], [6.958, 4.219, 21.545], [2.187, 0.725, 19.283], [4.115, 9.454, 23.564], [8.012, 5.65, 19.134], [9.361, 9.462, 23.557], [8.211, 0.712, 23.128], [6.955, 0.712, 21.542], [2.778, 1.978, 15.52], [6.02, 9.494, 19.818], [9.684, 0.715, 21.744], [4.429, 0.705, 21.743], [3.192, 4.581, 16.146], [3.314, 7.832, 17.693], [4.434, 4.208, 21.751], [2.964, 7.704, 23.14], [5.621, 2.39, 19.871], [4.618, 6.198, 17.024], [8.212, 4.212, 23.131], [10.016, 9.581, 18.177], [5.546, 9.458, 22.032], [0.562, 2.312, 19.884], [5.462, 2.242, 15.89], [2.894, 5.824, 19.071], [1.708, 0.716, 21.554], [4.432, 7.706, 21.749], [3.633, 6.905, 15.269], [6.922, 5.963, 23.51], [6.155, 6.014, 15.732], [0.303, 5.962, 22.039], [5.551, 5.958, 22.037], [2.967, 4.205, 23.144], [9.578, 2.586, 18.473], [3.85, 9.728, 16.115], [8.753, 8.075, 18.837], [10.219, 1.896, 16.792], [1.903, 8.391, 15.908], [7.758, 5.598, 15.289], [7.567, -0.289, 16.048], [0.225, 6.061, 12.173], [6.558, 0.005, 17.485], [3.284, 0.407, 14.953], [1.188, 6.347, 14.703], [2.783, 5.481, 14.687], [1.34, -0.096, 17.684], [-0.176, 5.542, 13.821], [7.701, 3.889, 14.819], [0.285, 3.908, 14.119], [3.986, 0.914, 18.162], [9.102, 9.456, 16.329], [7.13, 2.661, 15.908], [0.654, 7.709, 17.779], [0.249, 1.757, 14.766], [0.692, 9.203, 11.806], [8.705, 6.216, 13.916], [5.824, 7.7, 17.82], [5.152, 4.35, 17.832], [5.588, 8.329, 12.725], [3.371, 4.913, 13.146]]}, "notes_on_the_results": {"known_limit": "Where our DFT code holds a lanthanide's 4f shell in the core, it uses pslibrary's PAW files with an added f projector. That projector was set by agreement with VASP, so a repeat in VASP isn't wholly independent. "}, "run_times": ["melt and quench of 2 cells with the learned potential PET-MAD, 64 runs (167 atoms): 2,065 to 4,726 s each on 4 vCPUs (AMD EPYC, Intel Xeon).", "r²SCAN relaxation in our DFT code, 127 runs (167 atoms): 105 to 1,175 s each on 16 vCPUs (AMD EPYC, Intel Xeon).", "HSE06 single point in our DFT code, 4 runs (167 atoms): 451 to 855 s each on 16 vCPUs (AMD EPYC)."]}